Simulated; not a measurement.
{"formula": "CaBr2", "space_group": "Pnnm", "property": "Seebeck coefficient against doping and temperature", "of": {"carriers": "holes"}, "method": {"name": "Boltzmann equation at a constant relaxation time, on HSE06's bands with spin–orbit coupling, as our own script fitted them to its levels and r²SCAN's", "program": "The DFT code and BoltzTraP2 26.3.1", "known_error": "In our only tests with gaps over 1 eV in r²SCAN, on three oxides and TiCoSb, whose gaps reach 2.2 eV, it fell short of all 14 measured coefficients, typically by a third."}, "notes": ["BoltzTraP2 interpolated the bands from 150 k-points that symmetry leaves distinct, and misses further points near the edges by about 2 meV.", "Each mass is that of one parabolic band with as many holes and the same conductivity or Seebeck coefficient.", "The values without an axis are for grains of all orientations side by side.", "While one sign of carrier conducts, the coefficient depends on how the relaxation time changes with energy, and not on its length. The second set of values has scattering in proportion to the density of states, which in doped crystals missed measurements by more, nearly always falling short, and sometimes had the wrong sign.", "Doping only moves the Fermi level in the static crystal's bands, which is crude at 10²¹ per cm³. Phonon drag and polarons are left out, and whether the crystal can be so doped or so heated isn't calculated.", "The remaining notes are on the crystal's structure and ground state.", "A real form can lie above another if it is made at high pressure or temperature. DFT can also misrank two forms, as r²SCAN puts rutile above anatase, and hcp Co above bcc.", "The gap of a halide in r²SCAN+rVV10 is typically 25 to 35% too narrow, by our tests."], "structure": {"cell": {"a": 6.497, "b": 6.896, "c": 4.299}, "sites": [["Ca", "2a", 0, 0, 0], ["Br", "4g", 0.2562, 0.3432, 0]], "relaxed_in": "r²SCAN+rVV10", "starting_structure": "a measured one from the Crystallography Open Database"}, "values": {"net_doping_per_cm3": [1e+18, 1e+19, 1e+20, 1e+21], "seebeck_coefficient_microvolt_per_K": {"300 K": [497, 302, 136, 77], "600 K": [644, 447, 264, 146], "900 K": [749, 551, 359, 196]}, "seebeck_coefficient_with_scattering_by_density_of_states_microvolt_per_K": {"300 K": [423, 229, 64, -27], "600 K": [536, 338, 150, 8], "900 K": [620, 422, 228, 61]}, "seebeck_coefficient_by_axis_microvolt_per_K": {"a": {"300 K": [488, 293, 121, 37], "600 K": [612, 415, 229, 114], "900 K": [720, 522, 330, 180]}, "b": {"300 K": [497, 303, 140, 99], "600 K": [661, 464, 282, 161], "900 K": [763, 565, 372, 204]}, "c": {"300 K": [517, 322, 156, 83], "600 K": [669, 472, 287, 154], "900 K": [765, 567, 373, 202]}}, "conductivity_over_relaxation_time_1e18_per_ohm_m_s": {"300 K": [0.023, 0.23, 1.9, 9.5], "600 K": [0.014, 0.14, 1.3, 8.3], "900 K": [0.0089, 0.089, 0.86, 6.9]}, "conductivity_over_relaxation_time_by_axis_1e18_per_ohm_m_s": {"a": {"300 K": [0.031, 0.31, 2.4, 8.2], "600 K": [0.016, 0.16, 1.4, 7.1], "900 K": [0.0089, 0.088, 0.83, 5.9]}, "b": {"300 K": [0.024, 0.24, 2.0, 12], "600 K": [0.016, 0.15, 1.4, 11], "900 K": [0.011, 0.11, 1.1, 8.9]}, "c": {"300 K": [0.014, 0.13, 1.2, 8.4], "600 K": [0.0098, 0.098, 0.93, 7.1], "900 K": [0.007, 0.07, 0.68, 5.8]}}, "fermi_level_below_the_valence_band_top_eV": {"300 K": [-0.09, -0.02, 0.05, 0.19], "600 K": [-0.25, -0.13, -0.01, 0.15], "900 K": [-0.47, -0.29, -0.1, 0.09]}, "conductivity_mass_in_electron_masses": {"300 K": [1.2, 1.2, 1.5, 3.0], "600 K": [2.0, 2.1, 2.2, 3.4], "900 K": [3.2, 3.2, 3.3, 4.1]}, "seebeck_mass_in_electron_masses": {"300 K": [1.0, 1.0, 1.1, 2.6], "600 K": [1.6, 1.6, 1.8, 2.9], "900 K": [2.4, 2.4, 2.5, 3.1]}, "highest_power_factor_over_relaxation_time_1e10_W_per_m_K2_s": {"300 K": 5.6, "600 K": 18, "900 K": 27}, "doping_at_that_power_factor_per_cm3": {"300 K": 1e+21, "600 K": 1e+21, "900 K": 1e+21}, "seebeck_coefficient_at_that_power_factor_microvolt_per_K": {"300 K": 77, "600 K": 146, "900 K": 196}, "with_a_coefficient_of_at_least_100_microvolt_per_K": {"highest_power_factor_over_relaxation_time_1e10_W_per_m_K2_s": {"300 K": 3.4}, "doping_at_that_power_factor_per_cm3": {"300 K": 1e+20}, "seebeck_coefficient_at_that_power_factor_microvolt_per_K": {"300 K": 136}}, "gap_of_these_bands_eV": 5.76}, "ground_state": {"method": "r²SCAN+rVV10", "program": "dft", "energy_above_hull_meV_per_atom": 6, "magnetic_order": "none"}, "notes_on_the_results": {"notes": ["The bands are r²SCAN's, corrected by a fit to HSE06's own levels at 97 k-points. Near the edges the fit misses a point that is left out of it by about 28 meV, on average.", "The bands have a gap of 5.76 eV, against a gap of 4.97 eV in r²SCAN with spin–orbit coupling.", "Within 0.3 eV of their top, the valence bands have maxima at Γ (one valley), at Γ (one valley, 0.18 eV lower), at the zone-boundary point k = (0.5, 0, 0) (one valley, 0.22 eV lower) and at a point near k = (0.13, 0, 0.01) (2 valleys, 0.30 eV lower). Here k is in the reciprocal axes of the conventional cell. Near the conduction band's bottom the fit misses one of HSE06's own levels by 204 meV. Valleys with a barrier of under 15 meV between them count as one.", "The highest power factor is sought among the dopings of 10¹⁷ to 10²¹ per cm³ that give the coefficient the carriers' own sign, and leave the Fermi level within 0.5 eV of the gap. At 300, 600 and 900 K it is still rising at one of those limits. At 300 K its coefficient is under 100 μV/K in size, so the carriers' own conduction of heat would leave a poor thermoelectric.", "The remaining notes are on the crystal's structure and ground state.", "The crystal lies 6 meV per atom above another structure of this formula, one from Alexandria in space group R-3m."]}, "run_times": {"this_property": ["r²SCAN single point, 2 runs (6 atoms): 6 s (48 k-points) and 8 s (192 k-points) on 4 vCPUs (AMD EPYC).", "r²SCAN single point with band energies, 2 runs (6 atoms, 48 k-points): 4 s (bands at 9 k-points) and 12 s (bands at 87 k-points) on 4 vCPUs (AMD EPYC).", "r²SCAN+SOC single point with band energies, 3 runs (6 atoms, 48 k-points): from 8 s (bands at 31 k-points) to 16 s (bands at 93 k-points) on 16 vCPUs (AMD EPYC), summing to 37 s.", "r²SCAN+SOC single point with band energies, 2 runs (6 atoms, 48 k-points): 11 s (bands at 9 k-points) and 17 s (bands at 12 k-points) on 4 vCPUs.", "Gaussian-process model of a hybrid's correction to the bands, 5 runs: 1 to 3 s each on 4 vCPUs (AMD EPYC), summing to 10 s.", "HSE06+SOC single point with band energies, 4 runs (6 atoms, 45 k-points, light settings): from 50 s to 56 s (both of those: bands at 20 k-points) on 16 vCPUs (AMD EPYC), summing to 3.6 min.", "BoltzTraP2, band interpolation and Boltzmann transport (6 atoms, 11 bands, 150 irreducible k-points): 10 s on 4 vCPUs (AMD EPYC).", "BoltzTraP2, band interpolation and search for valleys (6 atoms, 11 bands, 150 irreducible k-points): 6 s on 4 vCPUs (AMD EPYC).", "Together these used 73 vCPU-minutes."]}}